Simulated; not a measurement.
{"formula": "Gd2Hf2O5S2", "space_group": "I4/mmm", "property": "band gap", "method": {"name": "HSE06, without phonons or spin–orbit coupling, but for the values that name the coupling", "program": "dft", "known_error": "In our tests on 150 semiconductors to which it gave 1 to 4 eV, HSE06 missed the measured gap by 0.3 eV on average, and was up to about 1 eV too narrow in ionic ones."}, "notes": ["Whether the gap is direct is judged in the zone of the magnetic cell, which is twice as large as the crystal's primitive cell and folds its bands.", "That is with the moments along c, and is only an estimate, since a magnet's band edges may be other states in the two methods.", "The remaining notes are on the crystal's structure and ground state.", "r²SCAN can choose the wrong magnetic order, or give one to a crystal that really has none."], "structure": {"cell": {"a": 3.935, "c": 23.741}, "sites": [["Gd", "4e", 0, 0, 0.3282], ["Hf", "4e", 0, 0, 0.0817], ["O", "2a", 0, 0, 0], ["O", "8g", 0, 0.5, 0.106], ["S", "4e", 0, 0, 0.2066]], "relaxed_in": "r²SCAN", "starting_structure": "a calculated one, made by putting other elements into a structure from the Materials Project or the Crystallography Open Database and relaxing it with the learned potential PET-OMat"}, "values": {"band_gap_eV": 3.44, "gap_type": "direct", "least_direct_gap_eV": 3.44, "band_gap_with_spin_orbit_eV": 3.38}, "ground_state": {"method": "r²SCAN", "program": "dft", "energy_above_hull_meV_per_atom": 8, "band_gap_eV": 2.65, "band_gap_with_spin_orbit_eV": 2.59, "magnetic_order": "antiferromagnetic"}, "notes_on_the_results": {"notes": ["The gap with spin–orbit coupling is HSE06's, less the 0.06 eV that the coupling takes from the gap in r²SCAN on this structure."]}, "run_times": {"this_property": ["HSE06 single point with band energies (22 atoms, 36 k-points, bands at 3 k-points, spin-polarised): 2.7 min on 16 vCPUs (Intel Xeon)."]}}